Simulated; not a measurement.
{"formula": "Np2SnCl8", "space_group": "C2/m", "property": "orbital make-up of the electronic states", "method": {"name": "r²SCAN+rVV10, with Löwdin's projections of the states", "program": "our DFT code", "known_error": "In our tests on 61 crystals, our DFT code and VASP agreed within 0.05 eV on a centre and 1 point on a share nine times in ten, but another choice of orbitals often changes a share by 10 to 60% of itself, and typically moves a centre by 0.1 eV, or by 0.3 for an early metal's d and 0.7 for a metal's p."}, "notes": ["Our DFT code projects the states on free atoms' orbitals, made orthogonal by Löwdin's method, and our own script averages over energy, so counts and shares are approximate.", "A shell's centre is the mean energy of the middle 80% of its filled states, over all its element's atoms, and its marks are the means around their 10% and 90% points. Its count includes its share of the bonds, so a formally empty shell has one too.", "Energies are from the valence-band top, and states are counted down to −12 eV, or −17 for Np 6d, Sn 5s, Sn 5p and Cl 3p. A shell may have gaps between its marks, so its centre is a mean and needn't be a level. Weight in a distant band can pull a mark far out, and the centre too.", "In reality the 5f states of Np are much changed by spin–orbit coupling and by correlation, which are left out, so their figures are only a rough guide.", "The shares of the highest filled and the lowest empty state are means over any states that are degenerate with them. Those within 0.3 eV can differ, since a flatter band nearby can outweigh that state.", "The rest of the states lies in shells that aren't named, such as most elements' outer s, or in no orbital, as between the atoms. Most metals' empty p shells aren't projected on, so their neighbours' counts and shares take in part of that weight.", "The d shell of Np is wide enough to take in part of the neighbours' states, so its weight in the filled states can be too high.", "These states are calculated without spin–orbit coupling, which would split Sn 5p.", "The remaining notes are on the crystal's structure and ground state.", "A partly filled 5f shell has several states in r²SCAN, and a calculation can end in one that is up to 0.1 eV per atom above the lowest, with another gap and another ranking of the magnetic orders.", "The ground state's moments on neptunium are the spins alone, without the orbital moments that spin–orbit coupling brings. The real moments on neptunium, and their order, may be quite different, or they may vanish.", "r²SCAN puts the filled 5f levels of neptunium too high and the empty ones too low, so the real gap may be much wider than r²SCAN's, as it was by 1.5 to 2 eV in our tests of three dioxides.", "With spin–orbit coupling a gap in r²SCAN+rVV10 is usually too narrow, so it needn't be nearer the real one than the gap without.", "r²SCAN+rVV10 can choose the wrong magnetic order, or give one to a crystal that really has none."], "caution": "The crystal's structure or ground state is in some doubt; see the notes after the results.", "values": {"filled_shells": {"Np 6d": {"electrons_per_atom": 1.6, "centre_eV": null, "lower_mark_eV": null, "upper_mark_eV": -3.2}, "Np 5f": {"electrons_per_atom": 4.2, "centre_eV": -0.3, "lower_mark_eV": -1.8, "upper_mark_eV": -0.1}, "Sn 5s": {"electrons_per_atom": 2.0, "centre_eV": -5.58, "lower_mark_eV": -8.1, "upper_mark_eV": -1.4}, "Sn 5p": {"electrons_per_atom": 1.3, "centre_eV": null, "lower_mark_eV": null, "upper_mark_eV": -3.4}, "Cl 3p": {"electrons_per_atom": 5.4, "centre_eV": -3.77, "lower_mark_eV": -5.1, "upper_mark_eV": -2.5}}, "shares_within_0.3_eV_of_the_valence_band_top_percent": {"Np 5f": 92, "Cl 3p": 6, "Np 6d": 1}, "shares_within_0.3_eV_of_the_conduction_band_bottom_percent": {"Np 5f": 91, "Np 6d": 3, "Cl 3p": 2, "Sn 5p": 2, "the rest": 1}, "shares_of_the_highest_filled_state_percent": {"Np 5f": 87, "Cl 3p": 11, "Np 6d": 1, "the rest": 1}, "shares_of_the_lowest_empty_state_percent": {"Np 5f": 56, "Sn 5p": 20, "Np 6d": 17, "Cl 3p": 3, "the rest": 5}, "other_spins_edge_below_the_valence_band_top_eV": 1.31, "other_spins_edge_above_the_conduction_band_bottom_eV": 0.31, "top_and_bottom_have_opposite_spins": false}, "structure": {"cell": {"a": 20.125, "b": 4.078, "c": 7.14, "beta": 88.08}, "sites": [["Np", "4i", 0.3378, 0, 0.6662], ["Sn", "2a", 0, 0, 0], ["Cl", "4i", 0.1087, 0, 0.5522], ["Cl", "4i", 0.1429, 0, 0.05], ["Cl", "4i", 0.2661, 0, 0.3164], ["Cl", "4i", 0.4785, 0, 0.7391]], "relaxed_in": "r²SCAN+rVV10", "starting_structure": "a calculated one from the Alexandria database"}, "ground_state": {"method": "r²SCAN+rVV10", "program": "our DFT code", "energy_above_hull_meV_per_atom": 67, "magnetic_order": "ferromagnetic", "kind_of_order_is_decided_in_this_method": false}, "notes_on_the_results": {"notes": ["Part of Np 6d lies far down, among the s bands, which pull its lower mark down to −15.9 eV, and can pull its centre too, which comes out at −6.26 eV, so neither is given as a value.", "Part of Sn 5p lies far down, among the s bands, which pull its lower mark down to −16.0 eV, and can pull its centre too, which comes out at −6.12 eV, so neither is given as a value.", "The remaining notes are on the crystal's structure and ground state.", "The magnetic order is undecided, since the lowest states are too close to rank with confidence.", "The gap depends on the order: in r²SCAN+rVV10 and on the same k-points, another state, with opposed spins and no net moment, has a gap that is 0.16 eV wider."]}, "run_times": {"this_property": ["Our DFT code, r²SCAN+rVV10 single point with density of states (11 atoms, 196 k-points, 1,568-point k-mesh for the density of states, spin-polarised): 2.3 min on 16 vCPUs (Intel Xeon)."]}}